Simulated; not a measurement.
{"series": "Core levels of the products of the adsorption of the metal carbonyls on bare Ge(100), with buckled dimers (p(2×2))", "what_changes": "the metal", "about": "These values are gathered from the members' own records, and the series may have further members that aren't given here. A pair of members is compared in the methods that have both. The methods disagree on it if two put it in opposite orders, each by more than any stated margin, and it's otherwise too close to tell if one is within that margin. Signs are counted likewise. A percentage is null where the mean size is within the margin. Agreement between methods doesn't show that they're right.", "quantities": [{"quantity": "C 1s binding energy from the clean face's vacuum level, in eV", "methods_and_checks": ["Plane-wave PAW DFT in VASP 6.6.1, as the difference of total energies with and without a core hole, corrected on a surface for the hole's periodic images. Each functional takes the same structure, which r²SCAN+rVV10 in our DFT code relaxed, mostly from a learned potential's proposal. Each element's binding energies are tied to one measured line, so the functionals' agreement on their size shows little, and it's their changes between members that test them. The runs have a frozen core, and on our test molecules r²SCAN's 2p shifts of Al, Si, P and S were on average 6 to 7% larger than all-electron PySCF's, by up to 0.6 eV, and some metals' were off by as large a share or more. A small shift whose initial- and final-state parts nearly cancel can be off by a larger one. A member with unlike atoms of an element gives the sort that its note names. Unless the quantity names an element, that atom can be of another element from one member to the next, as the one that binds comes first. Outside metals each face has its own zero, its vacuum level, so a change of binding energy between faces includes that of their potentials, and spectra wouldn't show it as it stands. Members can differ in their site and coverage, and their own records have the known errors."], "members": [{"member": "Mo(CO)6", "note": "1s of C in CO, bonded to O, and to Ge of the surface; its own record has a doubt; its sort is unchecked against measurements. Its energy was slow to settle, probably as electrons drifted into a level that the hole pulls down, so every functional's value may include some or all of that transfer.", "r²SCAN": 291.53, "HSE06": 292.02, "PBEsol": 291.3}, {"member": "W(CO)6", "note": "1s of C in CO, bonded to O, and to Ge of the surface; its own record has a doubt; its sort is unchecked against measurements. Its energy was slow to settle, probably as electrons drifted into a level that the hole pulls down, so every functional's value may include some or all of that transfer.", "r²SCAN": 291.45, "HSE06": 291.94, "PBEsol": 291.23}], "agreement": {"margin": 0.1, "all methods": {"on_each_member's_sign": {"agree": 2, "disagree": 0}, "on_each_pair's_order": {"agree": 0, "disagree": 0, "too_close_to_tell": 1}}, "HSE06 against r²SCAN": {"on_each_member's_sign": {"agree": 2, "disagree": 0}, "on_each_pair's_order": {"agree": 0, "disagree": 0, "too_close_to_tell": 1}, "mean_difference": 0.49, "mean_absolute_difference_as_percent_of_the_mean_size": 0.2, "mean_absolute_difference_in_changes_between_members_as_percent_of_their_mean_size": null}, "PBEsol against r²SCAN": {"on_each_member's_sign": {"agree": 2, "disagree": 0}, "on_each_pair's_order": {"agree": 0, "disagree": 0, "too_close_to_tell": 1}, "mean_difference": -0.225, "mean_absolute_difference_as_percent_of_the_mean_size": 0.1, "mean_absolute_difference_in_changes_between_members_as_percent_of_their_mean_size": null}}}, {"quantity": "O 1s binding energy from the clean face's vacuum level, in eV", "methods_and_checks": ["Plane-wave PAW DFT in VASP 6.6.1, as the difference of total energies with and without a core hole, corrected on a surface for the hole's periodic images. Each functional takes the same structure, which r²SCAN+rVV10 in our DFT code relaxed, mostly from a learned potential's proposal. Each element's binding energies are tied to one measured line, so the functionals' agreement on their size shows little, and it's their changes between members that test them. The runs have a frozen core, and on our test molecules r²SCAN's 2p shifts of Al, Si, P and S were on average 6 to 7% larger than all-electron PySCF's, by up to 0.6 eV, and some metals' were off by as large a share or more. A small shift whose initial- and final-state parts nearly cancel can be off by a larger one. A member with unlike atoms of an element gives the sort that its note names. Unless the quantity names an element, that atom can be of another element from one member to the next, as the one that binds comes first. Outside metals each face has its own zero, its vacuum level, so a change of binding energy between faces includes that of their potentials, and spectra wouldn't show it as it stands. Members can differ in their site and coverage, and their own records have the known errors."], "members": [{"member": "Mo(CO)6", "note": "Its energy was slow to settle, probably as electrons drifted into a level that the hole pulls down, so every functional's value may include some or all of that transfer.", "r²SCAN": 537.83, "HSE06": 537.86, "PBEsol": 537.77}, {"member": "W(CO)6", "note": "1s of O in C5O5W, bonded to C; the mean of 1 at 537.19 and 4 at 537.58 in r²SCAN; its own record has a doubt; its sort is unchecked against measurements. At least one line's energy was slow to settle, probably as electrons drifted into a level that the hole pulls down, so every functional's value may include some or all of that transfer.", "r²SCAN": 537.5, "HSE06": 537.47, "PBEsol": 537.44}], "agreement": {"margin": 0.1, "all methods": {"on_each_member's_sign": {"agree": 2, "disagree": 0}, "on_each_pair's_order": {"agree": 1, "disagree": 0}}, "HSE06 against r²SCAN": {"on_each_member's_sign": {"agree": 2, "disagree": 0}, "on_each_pair's_order": {"agree": 1, "disagree": 0}, "mean_difference": 0.0, "mean_absolute_difference_as_percent_of_the_mean_size": 0.0, "mean_absolute_difference_in_changes_between_members_as_percent_of_their_mean_size": 18.2}, "PBEsol against r²SCAN": {"on_each_member's_sign": {"agree": 2, "disagree": 0}, "on_each_pair's_order": {"agree": 1, "disagree": 0}, "mean_difference": -0.06, "mean_absolute_difference_as_percent_of_the_mean_size": 0.0, "mean_absolute_difference_in_changes_between_members_as_percent_of_their_mean_size": 0.0}}}, {"quantity": "shift from the substrate's own line, of a surface atom that the species has changed, in eV", "methods_and_checks": ["Plane-wave PAW DFT in VASP 6.6.1, as the difference of total energies with and without a core hole, corrected on a surface for the hole's periodic images. Each functional takes the same structure, which r²SCAN+rVV10 in our DFT code relaxed, mostly from a learned potential's proposal. Each element's binding energies are tied to one measured line, so the functionals' agreement on their size shows little, and it's their changes between members that test them. The runs have a frozen core, and on our test molecules r²SCAN's 2p shifts of Al, Si, P and S were on average 6 to 7% larger than all-electron PySCF's, by up to 0.6 eV, and some metals' were off by as large a share or more. A small shift whose initial- and final-state parts nearly cancel can be off by a larger one. A member with unlike atoms of an element gives the sort that its note names. Unless the quantity names an element, that atom can be of another element from one member to the next, as the one that binds comes first. Outside metals each face has its own zero, its vacuum level, so a change of binding energy between faces includes that of their potentials, and spectra wouldn't show it as it stands. Members can differ in their site and coverage, and their own records have the known errors."], "members": [{"member": "Mo(CO)6", "note": "3d5/2 of surface Ge bonded to 3 Ge, and to C of the species; its sort is unchecked against measurements", "r²SCAN": 0.61, "HSE06": 0.65, "PBEsol": 0.53}, {"member": "W(CO)6", "note": "3d5/2 of surface Ge bonded to 3 Ge, and to C of the species; its sort is unchecked against measurements", "r²SCAN": 0.61, "HSE06": 0.65, "PBEsol": 0.54}], "agreement": {"margin": 0.1, "all methods": {"on_each_member's_sign": {"agree": 2, "disagree": 0}, "on_each_pair's_order": {"agree": 0, "disagree": 0, "too_close_to_tell": 1}}, "HSE06 against r²SCAN": {"on_each_member's_sign": {"agree": 2, "disagree": 0}, "on_each_pair's_order": {"agree": 0, "disagree": 0, "too_close_to_tell": 1}, "mean_difference": 0.04, "mean_absolute_difference_as_percent_of_the_mean_size": 6.6, "mean_absolute_difference_in_changes_between_members_as_percent_of_their_mean_size": null}, "PBEsol against r²SCAN": {"on_each_member's_sign": {"agree": 2, "disagree": 0}, "on_each_pair's_order": {"agree": 0, "disagree": 0, "too_close_to_tell": 1}, "mean_difference": -0.075, "mean_absolute_difference_as_percent_of_the_mean_size": 12.3, "mean_absolute_difference_in_changes_between_members_as_percent_of_their_mean_size": null}}}]}